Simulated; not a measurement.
{"material": "amorphous Ti₀.₉Ta₀.₁O₂.₀₅ on GaN", "family": "amorphous insulators on GaN and silicon carbide", "design": {"channel": "GaN", "host": "Ti", "guest": "Ta", "share": 0.1, "nitrogen": 0}, "what": "one periodic stack of amorphous Ti₀.₉Ta₀.₁O₂.₀₅ and GaN(0001), with two interfaces", "formula": "Ga120Ta4Ti32H18N120O83", "method": "Quenched from the melt with the learned potential PET-MAD, and partly relaxed in r²SCAN with the channel's inner planes held. The barriers use this stack's line-up, HSE06 edges for the channel, and dielectric-dependent PBE0 edges for the vibrating glass. The channel is two mirrored halves, whose backs are capped with hydrogen and face each other across a gap.", "check_against_measurements": {"summary": "Barriers for holes were compared with 18 photoemission values from three groups, mostly of simple oxides on GaN. A change of insulator within one group's values was 0.63 eV off, against 1.03 eV for predicting no change, but among the metal oxides alone it was hardly better than predicting no change. Barriers for electrons failed the same check (1.6 eV off, no better than no change), and oxynitrides, the interface's own dipole and the other properties are unchecked.", "properties": {"barrier for holes": {"bar": "missed, with an error in a change of 0.63 eV, where 0.5 was allowed and predicting no change gives 1.03", "least_change_taken_as_resolved": "0.65 eV"}}, "failed": {"barrier for electrons": "an error in a change of 1.63 eV, against a bar of 0.50 and 1.60 for predicting no change"}}, "known_limit": "Against 12 measured cases on GaN and SiC, ten of this method's conduction edges were within about 0.8 eV, as often high as low. MgO's was about 3 eV too low, and that of an oxide of Al and Ti 1.5 eV too high. So a change in the barrier for electrons between insulators was no better than predicting none.", "caveats": ["By our own rule, a cell is partly crystallised if its cations' strongest Bragg peak is over half a perfect crystal's. Glassy ones have 0.15 to 0.4 of it, and some lie between.", "The hybrid's gaps of these glasses can miss those of real films by about 2 eV either way. Silica's is 9.9 eV against a measured 8.9 (Afanas'ev and Stesmans, 2000), and MgO's barriers on GaN are 2.3 eV for holes and 0.1 for electrons, against a measured 1.2 and 2.8 (Supardan and colleagues, 2019)."], "against_photoemission": "This very pair wasn't compared. In the check's TiO₂ on GaN, the insulator's conduction edge over the channel's valence edge is 0.53 eV above one group's measured value, and the barrier for holes is 0.34 eV above one group's measured value. This design may miss by another amount.", "quench_ps": 13.8, "partly_crystallised": false, "strongest_bragg_peak_of_the_cations": 0.342, "barriers_ev": {"electrons": 0.183, "holes": 1.318}, "r2scan_gap_at_one_k_point_ev": 2.075, "largest_force_left_ev_angstrom": 0.239, "structure_from_learned_potential": {"lattice_angstrom": [[9.567, 5.524, 0.0], [-9.567, 5.524, 0.0], [0.0, 0.0, 45.234]], "sites_fractional": [["Ga", 0.9991, 0.4987, 0.6209], ["Ga", 0.1628, 0.8327, 0.6198], ["Ga", 0.998, 0.9975, 0.6187], ["Ga", 0.1732, 0.3366, 0.6216], ["Ga", 0.3346, 0.6675, 0.6229], ["Ga", 0.3302, 0.1657, 0.6191], ["Ga", 0.5023, 0.5077, 0.6193], ["Ga", 0.665, 0.8333, 0.6201], ["Ga", 0.5007, 0.9971, 0.6184], ["Ga", 0.6536, 0.3214, 0.6203], ["Ga", 0.8302, 0.6666, 0.6213], ["Ga", 0.8349, 0.1663, 0.6211], ["N", 0.1666, 0.666, 0.6073], ["N", 0.3319, 0.9984, 0.6056], ["N", 0.1641, 0.1666, 0.6057], ["N", 0.333, 0.5032, 0.606], ["N", 0.4979, 0.8294, 0.6053], ["N", 0.4954, 0.3359, 0.606], ["N", 0.6701, 0.671, 0.6051], ["N", 0.8325, 0.0005, 0.606], ["N", 0.669, 0.1643, 0.6054], ["N", 0.8258, 0.4943, 0.6084], ["N", 0.9958, 0.8303, 0.605], ["N", 0.0033, 0.3326, 0.6069], ["Ga", 0.1675, 0.6666, 0.5637], ["Ga", 0.3329, 0.9995, 0.5627], ["Ga", 0.1663, 0.1671, 0.5629], ["Ga", 0.333, 0.5007, 0.5632], ["Ga", 0.4994, 0.8318, 0.5629], ["Ga", 0.4994, 0.334, 0.5629], ["Ga", 0.6677, 0.6677, 0.5627], ["Ga", 0.8329, 0.0001, 0.563], ["Ga", 0.6675, 0.1664, 0.5627], ["Ga", 0.8323, 0.4995, 0.564], ["Ga", 0.9991, 0.8327, 0.5626], ["Ga", 0.0008, 0.3329, 0.5636], ["N", 0.0, 0.5, 0.5487], ["N", 0.1667, 0.8333, 0.5487], ["N", 0.0, 0.0, 0.5487], ["N", 0.1667, 0.3333, 0.5487], ["N", 0.3333, 0.6667, 0.5487], ["N", 0.3333, 0.1667, 0.5487], ["N", 0.5, 0.5, 0.5487], ["N", 0.6667, 0.8333, 0.5487], ["N", 0.5, 0.0, 0.5487], ["N", 0.6667, 0.3333, 0.5487], ["N", 0.8333, 0.6667, 0.5487], ["N", 0.8333, 0.1667, 0.5487], ["Ga", 0.0, 0.5, 0.5054], ["Ga", 0.1667, 0.8333, 0.5054], ["Ga", 0.0, 0.0, 0.5054], ["Ga", 0.1667, 0.3333, 0.5054], ["Ga", 0.3333, 0.6667, 0.5054], ["Ga", 0.3333, 0.1667, 0.5054], ["Ga", 0.5, 0.5, 0.5054], ["Ga", 0.6667, 0.8333, 0.5054], ["Ga", 0.5, 0.0, 0.5054], ["Ga", 0.6667, 0.3333, 0.5054], ["Ga", 0.8333, 0.6667, 0.5054], ["Ga", 0.8333, 0.1667, 0.5054], ["N", 0.1667, 0.6667, 0.4913], ["N", 0.3333, 1.0, 0.4913], ["N", 0.1667, 0.1667, 0.4913], ["N", 0.3333, 0.5, 0.4913], ["N", 0.5, 0.8333, 0.4913], ["N", 0.5, 0.3333, 0.4913], ["N", 0.6667, 0.6667, 0.4913], ["N", 0.8333, 1.0, 0.4913], ["N", 0.6667, 0.1667, 0.4913], ["N", 0.8333, 0.5, 0.4913], ["N", 0.0, 0.8333, 0.4913], ["N", 1.0, 0.3333, 0.4913], ["Ga", 0.1667, 0.6667, 0.448], ["Ga", 0.3333, 1.0, 0.448], ["Ga", 0.1667, 0.1667, 0.448], ["Ga", 0.3333, 0.5, 0.448], ["Ga", 0.5, 0.8333, 0.448], ["Ga", 0.5, 0.3333, 0.448], ["Ga", 0.6667, 0.6667, 0.448], ["Ga", 0.8333, 1.0, 0.448], ["Ga", 0.6667, 0.1667, 0.448], ["Ga", 0.8333, 0.5, 0.448], ["Ga", 0.0, 0.8333, 0.448], ["Ga", 1.0, 0.3333, 0.448], ["N", 0.0, 0.5, 0.4339], ["N", 0.1667, 0.8333, 0.4339], ["N", 0.0, 0.0, 0.4339], ["N", 0.1667, 0.3333, 0.4339], ["N", 0.3333, 0.6667, 0.4339], ["N", 0.3333, 0.1667, 0.4339], ["N", 0.5, 0.5, 0.4339], ["N", 0.6667, 0.8333, 0.4339], ["N", 0.5, 0.0, 0.4339], ["N", 0.6667, 0.3333, 0.4339], ["N", 0.8333, 0.6667, 0.4339], ["N", 0.8333, 0.1667, 0.4339], ["Ga", 0.0, 0.5, 0.3906], ["Ga", 0.1667, 0.8333, 0.3906], ["Ga", 0.0, 0.0, 0.3906], ["Ga", 0.1667, 0.3333, 0.3906], ["Ga", 0.3333, 0.6667, 0.3906], ["Ga", 0.3333, 0.1667, 0.3906], ["Ga", 0.5, 0.5, 0.3906], ["Ga", 0.6667, 0.8333, 0.3906], ["Ga", 0.5, 0.0, 0.3906], ["Ga", 0.6667, 0.3333, 0.3906], ["Ga", 0.8333, 0.6667, 0.3906], ["Ga", 0.8333, 0.1667, 0.3906], ["N", 0.1667, 0.6667, 0.3765], ["N", 0.3333, 1.0, 0.3765], ["N", 0.1667, 0.1667, 0.3765], ["N", 0.3333, 0.5, 0.3765], ["N", 0.5, 0.8333, 0.3765], ["N", 0.5, 0.3333, 0.3765], ["N", 0.6667, 0.6667, 0.3765], ["N", 0.8333, 1.0, 0.3765], ["N", 0.6667, 0.1667, 0.3765], ["N", 0.8333, 0.5, 0.3765], ["N", 0.0, 0.8333, 0.3765], ["N", 1.0, 0.3333, 0.3765], ["H", 0.3333, 1.0, 0.3539], ["H", 0.1667, 0.1667, 0.3539], ["H", 0.3333, 0.5, 0.3539], ["H", 0.5, 0.8333, 0.3539], ["H", 0.6667, 0.6667, 0.3539], ["H", 0.6667, 0.1667, 0.3539], ["H", 0.8333, 0.5, 0.3539], ["H", 0.0, 0.8333, 0.3539], ["H", 1.0, 0.3333, 0.3539], ["Ga", 0.9991, 0.5071, 0.9986], ["Ga", 0.1633, 0.835, 0.999], ["Ga", 0.9962, 0.9997, 0.0006], ["Ga", 0.1649, 0.3365, 0.0025], ["Ga", 0.3341, 0.6674, 0.0006], ["Ga", 0.3245, 0.1665, 0.9966], ["Ga", 0.4985, 0.5009, 0.9989], ["Ga", 0.664, 0.8344, 0.0023], ["Ga", 0.4974, 1.0, 0.0009], ["Ga", 0.6652, 0.3357, 0.0002], ["Ga", 0.829, 0.6681, 0.0008], ["Ga", 0.8329, 0.1692, 0.0014], ["N", 0.1676, 0.6707, 0.0133], ["N", 0.3299, 0.0036, 0.0127], ["N", 0.1627, 0.1662, 0.014], ["N", 0.3345, 0.5015, 0.0148], ["N", 0.4978, 0.8346, 0.015], ["N", 0.4927, 0.3291, 0.0127], ["N", 0.662, 0.6656, 0.0152], ["N", 0.8324, 0.0033, 0.0152], ["N", 0.6644, 0.1685, 0.0139], ["N", 0.8327, 0.5028, 0.0143], ["N", 0.9975, 0.8328, 0.0144], ["N", 0.9985, 0.3403, 0.0139], ["Ga", 0.1667, 0.6673, 0.0568], ["Ga", 0.3325, 0.001, 0.0565], ["Ga", 0.1668, 0.1661, 0.0572], ["Ga", 0.3347, 0.5007, 0.0576], ["Ga", 0.4997, 0.8333, 0.0578], ["Ga", 0.4983, 0.3323, 0.0564], ["Ga", 0.6659, 0.6658, 0.0577], ["Ga", 0.8337, 0.0005, 0.0578], ["Ga", 0.6663, 0.167, 0.0573], ["Ga", 0.8337, 0.5006, 0.0573], ["Ga", 0.9998, 0.833, 0.0573], ["Ga", 0.9998, 0.3349, 0.0573], ["N", 0.0, 0.5, 0.0716], ["N", 0.1667, 0.8333, 0.0716], ["N", 0.0, 0.0, 0.0716], ["N", 0.1667, 0.3333, 0.0716], ["N", 0.3333, 0.6667, 0.0716], ["N", 0.3333, 0.1667, 0.0716], ["N", 0.5, 0.5, 0.0716], ["N", 0.6667, 0.8333, 0.0716], ["N", 0.5, 0.0, 0.0716], ["N", 0.6667, 0.3333, 0.0716], ["N", 0.8333, 0.6667, 0.0716], ["N", 0.8333, 0.1667, 0.0716], ["Ga", 0.0, 0.5, 0.1148], ["Ga", 0.1667, 0.8333, 0.1148], ["Ga", 0.0, 0.0, 0.1148], ["Ga", 0.1667, 0.3333, 0.1148], ["Ga", 0.3333, 0.6667, 0.1148], ["Ga", 0.3333, 0.1667, 0.1148], ["Ga", 0.5, 0.5, 0.1148], ["Ga", 0.6667, 0.8333, 0.1148], ["Ga", 0.5, 0.0, 0.1148], ["Ga", 0.6667, 0.3333, 0.1148], ["Ga", 0.8333, 0.6667, 0.1148], ["Ga", 0.8333, 0.1667, 0.1148], ["N", 0.1667, 0.6667, 0.129], ["N", 0.3333, 1.0, 0.129], ["N", 0.1667, 0.1667, 0.129], ["N", 0.3333, 0.5, 0.129], ["N", 0.5, 0.8333, 0.129], ["N", 0.5, 0.3333, 0.129], ["N", 0.6667, 0.6667, 0.129], ["N", 0.8333, 1.0, 0.129], ["N", 0.6667, 0.1667, 0.129], ["N", 0.8333, 0.5, 0.129], ["N", 0.0, 0.8333, 0.129], ["N", 1.0, 0.3333, 0.129], ["Ga", 0.1667, 0.6667, 0.1722], ["Ga", 0.3333, 1.0, 0.1722], ["Ga", 0.1667, 0.1667, 0.1722], ["Ga", 0.3333, 0.5, 0.1722], ["Ga", 0.5, 0.8333, 0.1722], ["Ga", 0.5, 0.3333, 0.1722], ["Ga", 0.6667, 0.6667, 0.1722], ["Ga", 0.8333, 1.0, 0.1722], ["Ga", 0.6667, 0.1667, 0.1722], ["Ga", 0.8333, 0.5, 0.1722], ["Ga", 0.0, 0.8333, 0.1722], ["Ga", 1.0, 0.3333, 0.1722], ["N", 0.0, 0.5, 0.1864], ["N", 0.1667, 0.8333, 0.1864], ["N", 0.0, 0.0, 0.1864], ["N", 0.1667, 0.3333, 0.1864], ["N", 0.3333, 0.6667, 0.1864], ["N", 0.3333, 0.1667, 0.1864], ["N", 0.5, 0.5, 0.1864], ["N", 0.6667, 0.8333, 0.1864], ["N", 0.5, 0.0, 0.1864], ["N", 0.6667, 0.3333, 0.1864], ["N", 0.8333, 0.6667, 0.1864], ["N", 0.8333, 0.1667, 0.1864], ["Ga", 0.0, 0.5, 0.2297], ["Ga", 0.1667, 0.8333, 0.2297], ["Ga", 0.0, 0.0, 0.2297], ["Ga", 0.1667, 0.3333, 0.2297], ["Ga", 0.3333, 0.6667, 0.2297], ["Ga", 0.3333, 0.1667, 0.2297], ["Ga", 0.5, 0.5, 0.2297], ["Ga", 0.6667, 0.8333, 0.2297], ["Ga", 0.5, 0.0, 0.2297], ["Ga", 0.6667, 0.3333, 0.2297], ["Ga", 0.8333, 0.6667, 0.2297], ["Ga", 0.8333, 0.1667, 0.2297], ["N", 0.1667, 0.6667, 0.2438], ["N", 0.3333, 1.0, 0.2438], ["N", 0.1667, 0.1667, 0.2438], ["N", 0.3333, 0.5, 0.2438], ["N", 0.5, 0.8333, 0.2438], ["N", 0.5, 0.3333, 0.2438], ["N", 0.6667, 0.6667, 0.2438], ["N", 0.8333, 1.0, 0.2438], ["N", 0.6667, 0.1667, 0.2438], ["N", 0.8333, 0.5, 0.2438], ["N", 0.0, 0.8333, 0.2438], ["N", 1.0, 0.3333, 0.2438], ["H", 0.3333, 1.0, 0.2664], ["H", 0.1667, 0.1667, 0.2664], ["H", 0.3333, 0.5, 0.2664], ["H", 0.5, 0.8333, 0.2664], ["H", 0.6667, 0.6667, 0.2664], ["H", 0.6667, 0.1667, 0.2664], ["H", 0.8333, 0.5, 0.2664], ["H", 0.0, 0.8333, 0.2664], ["H", 1.0, 0.3333, 0.2664], ["O", 0.8373, 0.1703, 0.6626], ["Ti", 0.2635, 0.7372, 0.7999], ["Ti", 0.3855, 0.0512, 0.8209], ["O", 0.2921, 0.1217, 0.6593], ["O", 0.477, 0.3472, 0.759], ["O", 0.5176, 0.1913, 0.8008], ["O", 0.661, 0.9782, 0.7072], ["O", 0.7081, 0.7089, 0.9065], ["O", 0.5441, 0.4976, 0.8114], ["O", 0.4243, 0.3824, 0.8607], ["O", 0.7366, 0.3685, 0.693], ["Ti", 0.5519, 0.8167, 0.8246], ["O", 0.0344, 0.6902, 0.8804], ["O", 0.5847, 0.3714, 0.9045], ["O", 0.6808, 0.7904, 0.8049], ["O", 0.325, 0.4516, 0.9122], ["O", 0.4487, 0.9078, 0.8135], ["O", 0.7617, 0.594, 0.7818], ["O", 0.4994, 0.8067, 0.908], ["Ti", 0.3543, 0.6255, 0.9232], ["Ti", 0.3238, 0.2046, 0.7445], ["O", 0.1504, 0.9989, 0.7061], ["O", 0.1571, 0.8583, 0.9581], ["O", 0.9926, 0.4746, 0.6608], ["Ta", 0.8436, 0.1803, 0.9207], ["Ti", 0.6696, 0.8267, 0.885], ["O", 0.9936, 0.9965, 0.6602], ["O", 0.6991, 0.2684, 0.8586], ["O", 0.0146, 0.8172, 0.7706], ["Ti", 0.6357, 0.3696, 0.7846], ["O", 0.6527, 0.1111, 0.9113], ["O", 0.724, 0.5582, 0.8556], ["O", 0.104, 0.5705, 0.8099], ["Ti", 0.9591, 0.4322, 0.7906], ["O", 0.2565, 0.7653, 0.7615], ["O", 0.5166, 0.4666, 0.7038], ["Ti", 0.1086, 0.3158, 0.7313], ["O", 0.244, 0.4864, 0.7177], ["O", 0.4727, 0.9604, 0.6585], ["O", 0.8404, 0.8758, 0.8658], ["O", 0.3805, 0.6493, 0.8127], ["O", 0.2066, 0.1408, 0.8942], ["O", 0.4888, 0.9811, 0.9607], ["O", 0.8377, 0.5796, 0.9121], ["Ti", 0.881, 0.3373, 0.6846], ["O", 0.4576, 0.1981, 0.7122], ["O", 0.3495, 0.6572, 0.9605], ["O", 0.5199, 0.6933, 0.7048], ["O", 0.8222, 0.6878, 0.6624], ["Ti", 0.4143, 0.5082, 0.8318], ["O", 0.2784, 0.1552, 0.9536], ["Ta", 0.0743, 0.2123, 0.8016], ["O", 0.3637, 0.9052, 0.7072], ["Ti", 0.5918, 0.3536, 0.8674], ["Ti", 0.491, 0.8331, 0.6863], ["O", 0.5591, 0.2236, 0.6545], ["O", 0.1987, 0.6218, 0.9097], ["O", 0.9206, 0.3745, 0.9095], ["Ti", 0.0601, 0.9015, 0.8055], ["O", 0.842, 0.1832, 0.9608], ["O", 0.804, 0.675, 0.96], ["Ti", 0.229, 0.8752, 0.7335], ["Ti", 0.363, 0.4848, 0.689], ["Ti", 0.1465, 0.1362, 0.6848], ["O", 0.5391, 0.6895, 0.8558], ["O", 0.0429, 0.3308, 0.772], ["O", 0.2438, 0.3491, 0.8227], ["O", 0.9996, 0.1403, 0.7063], ["O", 0.6565, 0.9665, 0.8513], ["O", 0.0372, 0.1944, 0.9171], ["O", 0.8027, 0.9773, 0.9123], ["O", 0.9604, 0.5354, 0.7589], ["O", 0.9822, 0.9752, 0.96], ["O", 0.8871, 0.169, 0.8755], ["O", 0.0725, 0.1346, 0.8499], ["Ti", 0.9944, 0.0579, 0.8857], ["O", 0.2258, 0.3409, 0.6613], ["Ti", 0.7769, 0.1651, 0.8473], ["O", 0.8231, 0.8431, 0.7033], ["O", 0.2351, 0.0928, 0.8182], ["Ti", 0.6621, 0.6579, 0.6907], ["Ti", 0.8091, 0.9957, 0.6892], ["O", 0.3586, 0.6709, 0.6638], ["Ti", 0.2252, 0.2847, 0.9314], ["O", 0.4187, 0.1501, 0.8565], ["Ta", 0.88, 0.7147, 0.8787], ["Ti", 0.6627, 0.4938, 0.9395], ["Ti", 0.9916, 0.8247, 0.6838], ["Ti", 0.7335, 0.661, 0.8152], ["O", 0.5273, 0.5628, 0.6579], ["O", 0.6858, 0.8434, 0.9622], ["O", 0.6862, 0.3733, 0.9603], ["Ti", 0.4302, 0.0961, 0.6778], ["O", 0.9263, 0.7656, 0.8305], ["O", 0.0382, 0.7441, 0.717], ["O", 0.1794, 0.3438, 0.9623], ["O", 0.6981, 0.3411, 0.7513], ["O", 0.7524, 0.5912, 0.7217], ["O", 0.2085, 0.8617, 0.8151], ["Ta", 0.0073, 0.5627, 0.9176], ["Ti", 0.9036, 0.6531, 0.7482], ["O", 0.9828, 0.0195, 0.798], ["O", 0.5175, 0.4927, 0.9582], ["Ti", 0.2717, 0.202, 0.8551], ["O", 0.7913, 0.3934, 0.806], ["O", 0.0016, 0.8933, 0.9061], ["Ti", 0.6208, 0.3819, 0.7187], ["O", 0.0085, 0.552, 0.9583], ["O", 0.1099, 0.8184, 0.6588], ["O", 0.2907, 0.0315, 0.7569], ["O", 0.2641, 0.2798, 0.7122], ["O", 0.9137, 0.2324, 0.817], ["Ti", 0.1859, 0.9813, 0.9308], ["O", 0.1781, 0.2225, 0.7646], ["Ti", 0.8216, 0.8428, 0.9425], ["O", 0.967, 0.3437, 0.7181], ["O", 0.6651, 0.8619, 0.6606], ["O", 0.3285, 0.9743, 0.9117], ["Ti", 0.4834, 0.9656, 0.9227]]}, "structure_after_r2scan": {"lattice_angstrom": [[9.567, 5.524, 0.0], [-9.567, 5.524, 0.0], [0.0, 0.0, 45.234]], "sites_fractional": [["Ga", 0.0029, 0.497, 0.6207], ["Ga", 0.1639, 0.8295, 0.6199], ["Ga", 0.9999, 0.9949, 0.6187], ["Ga", 0.1753, 0.3331, 0.622], ["Ga", 0.3375, 0.6685, 0.6213], ["Ga", 0.3327, 0.1637, 0.6187], ["Ga", 0.5032, 0.5046, 0.6196], ["Ga", 0.6685, 0.8331, 0.62], ["Ga", 0.5043, 0.9961, 0.6188], ["Ga", 0.6604, 0.3262, 0.6188], ["Ga", 0.8325, 0.6645, 0.6216], ["Ga", 0.8383, 0.165, 0.6211], ["N", 0.1685, 0.6648, 0.6068], ["N", 0.3345, 0.9958, 0.606], ["N", 0.1662, 0.1639, 0.6059], ["N", 0.3344, 0.5013, 0.6064], ["N", 0.5027, 0.831, 0.6051], ["N", 0.4969, 0.3342, 0.6055], ["N", 0.671, 0.6686, 0.6057], ["N", 0.8355, 0.9994, 0.606], ["N", 0.6718, 0.1646, 0.6058], ["N", 0.8318, 0.4959, 0.6078], ["N", 0.9976, 0.8284, 0.6053], ["N", 0.0062, 0.3307, 0.6069], ["Ga", 0.1674, 0.6664, 0.5634], ["Ga", 0.3332, 0.999, 0.5628], ["Ga", 0.1664, 0.1669, 0.5629], ["Ga", 0.333, 0.5002, 0.5633], ["Ga", 0.5002, 0.8326, 0.5626], ["Ga", 0.4993, 0.3339, 0.5625], ["Ga", 0.6677, 0.6674, 0.5629], ["Ga", 0.8333, 0.0001, 0.563], ["Ga", 0.6678, 0.1662, 0.5628], ["Ga", 0.8334, 0.5001, 0.5636], ["Ga", 0.9992, 0.8324, 0.5626], ["Ga", 0.0012, 0.3326, 0.5636], ["N", 0.0, 0.5, 0.5487], ["N", 0.1667, 0.8333, 0.5487], ["N", 0.0, 0.0, 0.5487], ["N", 0.1667, 0.3333, 0.5487], ["N", 0.3333, 0.6667, 0.5487], ["N", 0.3333, 0.1667, 0.5487], ["N", 0.5, 0.5, 0.5487], ["N", 0.6667, 0.8333, 0.5487], ["N", 0.5, 0.0, 0.5487], ["N", 0.6667, 0.3333, 0.5487], ["N", 0.8333, 0.6667, 0.5487], ["N", 0.8333, 0.1667, 0.5487], ["Ga", 0.0, 0.5, 0.5054], ["Ga", 0.1667, 0.8333, 0.5054], ["Ga", 0.0, 0.0, 0.5054], ["Ga", 0.1667, 0.3333, 0.5054], ["Ga", 0.3333, 0.6667, 0.5054], ["Ga", 0.3333, 0.1667, 0.5054], ["Ga", 0.5, 0.5, 0.5054], ["Ga", 0.6667, 0.8333, 0.5054], ["Ga", 0.5, 0.0, 0.5054], ["Ga", 0.6667, 0.3333, 0.5054], ["Ga", 0.8333, 0.6667, 0.5054], ["Ga", 0.8333, 0.1667, 0.5054], ["N", 0.1667, 0.6667, 0.4913], ["N", 0.3333, 1.0, 0.4913], ["N", 0.1667, 0.1667, 0.4913], ["N", 0.3333, 0.5, 0.4913], ["N", 0.5, 0.8333, 0.4913], ["N", 0.5, 0.3333, 0.4913], ["N", 0.6667, 0.6667, 0.4913], ["N", 0.8333, 1.0, 0.4913], ["N", 0.6667, 0.1667, 0.4913], ["N", 0.8333, 0.5, 0.4913], ["N", 0.0, 0.8333, 0.4913], ["N", 1.0, 0.3333, 0.4913], ["Ga", 0.1667, 0.6667, 0.448], ["Ga", 0.3333, 1.0, 0.448], ["Ga", 0.1667, 0.1667, 0.448], ["Ga", 0.3333, 0.5, 0.448], ["Ga", 0.5, 0.8333, 0.448], ["Ga", 0.5, 0.3333, 0.448], ["Ga", 0.6667, 0.6667, 0.448], ["Ga", 0.8333, 1.0, 0.448], ["Ga", 0.6667, 0.1667, 0.448], ["Ga", 0.8333, 0.5, 0.448], ["Ga", 0.0, 0.8333, 0.448], ["Ga", 1.0, 0.3333, 0.448], ["N", 0.0, 0.5, 0.4339], ["N", 0.1667, 0.8333, 0.4339], ["N", 0.0, 0.0, 0.4339], ["N", 0.1667, 0.3333, 0.4339], ["N", 0.3333, 0.6667, 0.4339], ["N", 0.3333, 0.1667, 0.4339], ["N", 0.5, 0.5, 0.4339], ["N", 0.6667, 0.8333, 0.4339], ["N", 0.5, 0.0, 0.4339], ["N", 0.6667, 0.3333, 0.4339], ["N", 0.8333, 0.6667, 0.4339], ["N", 0.8333, 0.1667, 0.4339], ["Ga", 0.0, 0.5, 0.3906], ["Ga", 0.1667, 0.8333, 0.3906], ["Ga", 0.0, 0.0, 0.3906], ["Ga", 0.1667, 0.3333, 0.3906], ["Ga", 0.3333, 0.6667, 0.3906], ["Ga", 0.3333, 0.1667, 0.3906], ["Ga", 0.5, 0.5, 0.3906], ["Ga", 0.6667, 0.8333, 0.3906], ["Ga", 0.5, 0.0, 0.3906], ["Ga", 0.6667, 0.3333, 0.3906], ["Ga", 0.8333, 0.6667, 0.3906], ["Ga", 0.8333, 0.1667, 0.3906], ["N", 0.1667, 0.6667, 0.3765], ["N", 0.3333, 1.0, 0.3765], ["N", 0.1667, 0.1667, 0.3765], ["N", 0.3333, 0.5, 0.3765], ["N", 0.5, 0.8333, 0.3765], ["N", 0.5, 0.3333, 0.3765], ["N", 0.6667, 0.6667, 0.3765], ["N", 0.8333, 1.0, 0.3765], ["N", 0.6667, 0.1667, 0.3765], ["N", 0.8333, 0.5, 0.3765], ["N", 0.0, 0.8333, 0.3765], ["N", 1.0, 0.3333, 0.3765], ["H", 0.3333, 1.0, 0.3539], ["H", 0.1667, 0.1667, 0.3539], ["H", 0.3333, 0.5, 0.3539], ["H", 0.5, 0.8333, 0.3539], ["H", 0.6667, 0.6667, 0.3539], ["H", 0.6667, 0.1667, 0.3539], ["H", 0.8333, 0.5, 0.3539], ["H", 0.0, 0.8333, 0.3539], ["H", 1.0, 0.3333, 0.3539], ["Ga", 1.0, 0.5068, 0.9989], ["Ga", 0.1641, 0.8351, 0.9989], ["Ga", 0.9978, 0.0006, 0.0012], ["Ga", 0.1656, 0.336, 0.0022], ["Ga", 0.3345, 0.6672, 0.0011], ["Ga", 0.3255, 0.1666, 0.9967], ["Ga", 0.5001, 0.5012, 0.9992], ["Ga", 0.6656, 0.8344, 0.0026], ["Ga", 0.4982, 0.0, 0.0009], ["Ga", 0.6663, 0.336, 0.0007], ["Ga", 0.8306, 0.6683, 0.0012], ["Ga", 0.8335, 0.1692, 0.9999], ["N", 0.1681, 0.6709, 0.0135], ["N", 0.3308, 0.0036, 0.0128], ["N", 0.1646, 0.1669, 0.0143], ["N", 0.3351, 0.5011, 0.0148], ["N", 0.499, 0.8348, 0.0151], ["N", 0.4939, 0.3294, 0.0129], ["N", 0.6636, 0.6658, 0.0155], ["N", 0.8337, 0.0047, 0.015], ["N", 0.6659, 0.1683, 0.0137], ["N", 0.8342, 0.5032, 0.0146], ["N", 0.999, 0.8335, 0.0147], ["N", 0.9986, 0.3392, 0.0136], ["Ga", 0.1667, 0.6674, 0.0569], ["Ga", 0.3325, 0.001, 0.0565], ["Ga", 0.1671, 0.1664, 0.0573], ["Ga", 0.3346, 0.5005, 0.0576], ["Ga", 0.4998, 0.8334, 0.0578], ["Ga", 0.4983, 0.3323, 0.0565], ["Ga", 0.666, 0.6659, 0.0578], ["Ga", 0.8338, 0.0011, 0.0577], ["Ga", 0.6667, 0.167, 0.0571], ["Ga", 0.8339, 0.5007, 0.0574], ["Ga", 0.9999, 0.833, 0.0575], ["Ga", 0.9995, 0.3345, 0.0571], ["N", 0.0, 0.5, 0.0716], ["N", 0.1667, 0.8333, 0.0716], ["N", 0.0, 0.0, 0.0716], ["N", 0.1667, 0.3333, 0.0716], ["N", 0.3333, 0.6667, 0.0716], ["N", 0.3333, 0.1667, 0.0716], ["N", 0.5, 0.5, 0.0716], ["N", 0.6667, 0.8333, 0.0716], ["N", 0.5, 0.0, 0.0716], ["N", 0.6667, 0.3333, 0.0716], ["N", 0.8333, 0.6667, 0.0716], ["N", 0.8333, 0.1667, 0.0716], ["Ga", 0.0, 0.5, 0.1148], ["Ga", 0.1667, 0.8333, 0.1148], ["Ga", 0.0, 0.0, 0.1148], ["Ga", 0.1667, 0.3333, 0.1148], ["Ga", 0.3333, 0.6667, 0.1148], ["Ga", 0.3333, 0.1667, 0.1148], ["Ga", 0.5, 0.5, 0.1148], ["Ga", 0.6667, 0.8333, 0.1148], ["Ga", 0.5, 0.0, 0.1148], ["Ga", 0.6667, 0.3333, 0.1148], ["Ga", 0.8333, 0.6667, 0.1148], ["Ga", 0.8333, 0.1667, 0.1148], ["N", 0.1667, 0.6667, 0.129], ["N", 0.3333, 1.0, 0.129], ["N", 0.1667, 0.1667, 0.129], ["N", 0.3333, 0.5, 0.129], ["N", 0.5, 0.8333, 0.129], ["N", 0.5, 0.3333, 0.129], ["N", 0.6667, 0.6667, 0.129], ["N", 0.8333, 1.0, 0.129], ["N", 0.6667, 0.1667, 0.129], ["N", 0.8333, 0.5, 0.129], ["N", 0.0, 0.8333, 0.129], ["N", 1.0, 0.3333, 0.129], ["Ga", 0.1667, 0.6667, 0.1722], ["Ga", 0.3333, 1.0, 0.1722], ["Ga", 0.1667, 0.1667, 0.1722], ["Ga", 0.3333, 0.5, 0.1722], ["Ga", 0.5, 0.8333, 0.1722], ["Ga", 0.5, 0.3333, 0.1722], ["Ga", 0.6667, 0.6667, 0.1722], ["Ga", 0.8333, 1.0, 0.1722], ["Ga", 0.6667, 0.1667, 0.1722], ["Ga", 0.8333, 0.5, 0.1722], ["Ga", 0.0, 0.8333, 0.1722], ["Ga", 1.0, 0.3333, 0.1722], ["N", 0.0, 0.5, 0.1864], ["N", 0.1667, 0.8333, 0.1864], ["N", 0.0, 0.0, 0.1864], ["N", 0.1667, 0.3333, 0.1864], ["N", 0.3333, 0.6667, 0.1864], ["N", 0.3333, 0.1667, 0.1864], ["N", 0.5, 0.5, 0.1864], ["N", 0.6667, 0.8333, 0.1864], ["N", 0.5, 0.0, 0.1864], ["N", 0.6667, 0.3333, 0.1864], ["N", 0.8333, 0.6667, 0.1864], ["N", 0.8333, 0.1667, 0.1864], ["Ga", 0.0, 0.5, 0.2297], ["Ga", 0.1667, 0.8333, 0.2297], ["Ga", 0.0, 0.0, 0.2297], ["Ga", 0.1667, 0.3333, 0.2297], ["Ga", 0.3333, 0.6667, 0.2297], ["Ga", 0.3333, 0.1667, 0.2297], ["Ga", 0.5, 0.5, 0.2297], ["Ga", 0.6667, 0.8333, 0.2297], ["Ga", 0.5, 0.0, 0.2297], ["Ga", 0.6667, 0.3333, 0.2297], ["Ga", 0.8333, 0.6667, 0.2297], ["Ga", 0.8333, 0.1667, 0.2297], ["N", 0.1667, 0.6667, 0.2438], ["N", 0.3333, 1.0, 0.2438], ["N", 0.1667, 0.1667, 0.2438], ["N", 0.3333, 0.5, 0.2438], ["N", 0.5, 0.8333, 0.2438], ["N", 0.5, 0.3333, 0.2438], ["N", 0.6667, 0.6667, 0.2438], ["N", 0.8333, 1.0, 0.2438], ["N", 0.6667, 0.1667, 0.2438], ["N", 0.8333, 0.5, 0.2438], ["N", 0.0, 0.8333, 0.2438], ["N", 1.0, 0.3333, 0.2438], ["H", 0.3333, 1.0, 0.2664], ["H", 0.1667, 0.1667, 0.2664], ["H", 0.3333, 0.5, 0.2664], ["H", 0.5, 0.8333, 0.2664], ["H", 0.6667, 0.6667, 0.2664], ["H", 0.6667, 0.1667, 0.2664], ["H", 0.8333, 0.5, 0.2664], ["H", 0.0, 0.8333, 0.2664], ["H", 1.0, 0.3333, 0.2664], ["O", 0.8527, 0.1647, 0.6627], ["Ti", 0.2696, 0.7287, 0.8022], ["Ti", 0.3832, 0.039, 0.823], ["O", 0.3069, 0.1201, 0.6592], ["O", 0.5041, 0.3328, 0.7607], ["O", 0.5221, 0.1664, 0.8022], ["O", 0.678, 0.9748, 0.7082], ["O", 0.7072, 0.6993, 0.9084], ["O", 0.5469, 0.495, 0.8134], ["O", 0.4292, 0.3848, 0.8631], ["O", 0.7583, 0.3557, 0.6959], ["Ti", 0.5736, 0.8243, 0.8229], ["O", 0.0415, 0.6934, 0.881], ["O", 0.5862, 0.3688, 0.9067], ["O", 0.6921, 0.7736, 0.8048], ["O", 0.326, 0.4497, 0.9131], ["O", 0.434, 0.8867, 0.8194], ["O", 0.7692, 0.5513, 0.7862], ["O", 0.5006, 0.8039, 0.9094], ["Ti", 0.3531, 0.6223, 0.9239], ["Ti", 0.3449, 0.1936, 0.7452], ["O", 0.1534, 0.9778, 0.7051], ["O", 0.1576, 0.8561, 0.9582], ["O", 0.0039, 0.471, 0.6604], ["Ta", 0.8382, 0.1765, 0.9186], ["Ti", 0.6701, 0.8154, 0.8889], ["O", 0.9996, 0.9852, 0.6602], ["O", 0.7036, 0.2766, 0.8601], ["O", 0.0024, 0.7977, 0.7732], ["Ti", 0.6559, 0.3388, 0.7853], ["O", 0.6456, 0.1052, 0.9104], ["O", 0.7266, 0.5565, 0.8569], ["O", 0.1168, 0.5602, 0.8135], ["Ti", 0.9861, 0.4161, 0.7924], ["O", 0.2586, 0.7527, 0.7636], ["O", 0.5356, 0.4528, 0.705], ["Ti", 0.1263, 0.3036, 0.7313], ["O", 0.2664, 0.4729, 0.7179], ["O", 0.5007, 0.9839, 0.66], ["O", 0.8343, 0.8732, 0.8668], ["O", 0.3981, 0.6478, 0.8103], ["O", 0.2083, 0.1411, 0.8956], ["O", 0.488, 0.9792, 0.9608], ["O", 0.8421, 0.5781, 0.9121], ["Ti", 0.9026, 0.3312, 0.6846], ["O", 0.4769, 0.1881, 0.7134], ["O", 0.3477, 0.6552, 0.9611], ["O", 0.5317, 0.6855, 0.7043], ["O", 0.822, 0.6715, 0.663], ["Ti", 0.4198, 0.5118, 0.8324], ["O", 0.2797, 0.1535, 0.9539], ["Ta", 0.0984, 0.2024, 0.802], ["O", 0.3734, 0.8748, 0.709], ["Ti", 0.5939, 0.3525, 0.8692], ["Ti", 0.4982, 0.8241, 0.6863], ["O", 0.5829, 0.2587, 0.6555], ["O", 0.2006, 0.6201, 0.9096], ["O", 0.9222, 0.3728, 0.9085], ["Ti", 0.0597, 0.8928, 0.8066], ["O", 0.8379, 0.1787, 0.9592], ["O", 0.8124, 0.6763, 0.9604], ["Ti", 0.2405, 0.8574, 0.7333], ["Ti", 0.3723, 0.4491, 0.6898], ["Ti", 0.1508, 0.1166, 0.6845], ["O", 0.5469, 0.7112, 0.8564], ["O", 0.0667, 0.3207, 0.7714], ["O", 0.2594, 0.3451, 0.8244], ["O", 0.0121, 0.1275, 0.7073], ["O", 0.6882, 0.0129, 0.8321], ["O", 0.0341, 0.1933, 0.9159], ["O", 0.801, 0.9727, 0.9133], ["O", 0.9742, 0.5187, 0.7617], ["O", 0.9874, 0.9781, 0.9606], ["O", 0.8749, 0.1558, 0.874], ["O", 0.0778, 0.1256, 0.8499], ["Ti", 0.9895, 0.0567, 0.8848], ["O", 0.2273, 0.3247, 0.6617], ["Ti", 0.7975, 0.1956, 0.8414], ["O", 0.83, 0.8282, 0.7036], ["O", 0.2389, 0.0919, 0.8184], ["Ti", 0.6683, 0.6461, 0.6919], ["Ti", 0.8176, 0.9859, 0.6893], ["O", 0.3722, 0.6969, 0.6613], ["Ti", 0.2218, 0.2795, 0.9307], ["O", 0.4201, 0.1497, 0.8578], ["Ta", 0.8873, 0.7155, 0.8791], ["Ti", 0.6663, 0.4933, 0.94], ["Ti", 0.9959, 0.8056, 0.6854], ["Ti", 0.7377, 0.6421, 0.8157], ["O", 0.5198, 0.5454, 0.6592], ["O", 0.6906, 0.8401, 0.9627], ["O", 0.6904, 0.374, 0.961], ["Ti", 0.4607, 0.1169, 0.6758], ["O", 0.9293, 0.762, 0.833], ["O", 0.0462, 0.7274, 0.7189], ["O", 0.1763, 0.3359, 0.9623], ["O", 0.7156, 0.3116, 0.7522], ["O", 0.7648, 0.5767, 0.725], ["O", 0.2069, 0.8558, 0.8152], ["Ta", 0.009, 0.5593, 0.9179], ["Ti", 0.9149, 0.6346, 0.7508], ["O", 0.9866, 0.0113, 0.7976], ["O", 0.5241, 0.4969, 0.9588], ["Ti", 0.2804, 0.2043, 0.8566], ["O", 0.8049, 0.3376, 0.8081], ["O", 1.0, 0.8918, 0.9065], ["Ti", 0.6421, 0.3703, 0.721], ["O", 0.0107, 0.5459, 0.9584], ["O", 0.1095, 0.8008, 0.659], ["O", 0.2992, 0.0173, 0.7561], ["O", 0.2803, 0.2609, 0.7117], ["O", 0.9689, 0.2545, 0.8195], ["Ti", 0.1869, 0.9815, 0.931], ["O", 0.2043, 0.2157, 0.7648], ["Ti", 0.8295, 0.8437, 0.9435], ["O", 0.9944, 0.3427, 0.7177], ["O", 0.6747, 0.8582, 0.6606], ["O", 0.3257, 0.9707, 0.9115], ["Ti", 0.4798, 0.9609, 0.9228]]}, "definitions": "The barrier for holes is the channel's valence edge less the insulator's, and that for electrons is the insulator's conduction edge less the channel's. By our own rule, the glass's valence edge passes over one filled level for every 20 anions, which in oxides usually puts it 0.2 to 0.7 eV under the highest, and with nitrogen can put it further. Its conduction edge passes over up to as many empty levels that are spread over fewer than ten atoms.", "run_times": ["r²SCAN and HSE06 on the channel's crystal (4 atoms): 11 s on 16 vCPUs (Intel Xeon).", "melt, quench and vibrations of the glass with PET-MAD, 6 runs (107 atoms): 2,342 to 2,543 s each on 4 vCPUs (AMD EPYC).", "r²SCAN relaxation of the glass in the DFT code, 6 runs (107 atoms): 296 to 766 s each on 16 vCPUs (AMD EPYC).", "levels of the glass in the DFT code, once with HSE06 and twice with dielectric-dependent PBE0, 6 runs (107 atoms): 340 to 568 s each on 16 vCPUs (AMD EPYC, Intel Xeon).", "melt and quench of the insulator on the channel with PET-MAD, 10 runs (287 atoms): 1,378 to 2,282 s each on 16 vCPUs (AMD EPYC).", "r²SCAN relaxation of the stack in the DFT code, 10 runs (377 atoms): 368 to 902 s each on 16 vCPUs (AMD EPYC, Intel Xeon)."]}